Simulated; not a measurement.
{"formula": "Na2Ce(CO3)(PO4)", "space_group": "P2_1/m", "property": "orbital make-up of the electronic states", "method": {"name": "r²SCAN+U (U = 1 eV on Ce), with Löwdin's projections of the states", "program": "dft", "known_error": "We haven't tested it with a U on an f shell, and without a U another choice of orbitals often changes a share by 10 to 60% of itself, and typically moves a centre by 0.1 eV, or by 0.3 for an early metal's d and 0.7 for a metal's p."}, "notes": ["The DFT code projects the states on free atoms' orbitals, made orthogonal by Löwdin's method, and our own script averages over energy, so counts and shares are approximate.", "A shell's centre is the mean energy of the middle 80% of its filled states, over all its element's atoms, and its marks are the means around their 10% and 90% points. Its count includes its share of the bonds, so a formally empty shell has one too.", "What a shell has below the lowest energy that is counted, as in the 2s bands of N, O and F, is left out, so its count can be short.", "Energies are from the valence-band top, and states are counted down to −12 eV. A shell may have gaps between its marks, so its centre is a mean and needn't be a level. Weight in a distant band can pull a mark far out, and the centre too.", "The U lowers the filled states of the shell that it acts on and raises the empty ones, so these figures depend on its size.", "The shares of the highest filled and the lowest empty state are means over any states that are degenerate with them. Those within 0.3 eV can differ, since a flatter band nearby can outweigh that state.", "The rest of the states lies in shells that aren't named, such as most elements' outer s, or in no orbital, as between the atoms. Most metals' empty p shells aren't projected on, so their neighbours' counts and shares take in part of that weight.", "The d shell of Ce is wide enough to take in part of the neighbours' states, so its weight in the filled states can be too high.", "These states are calculated without spin–orbit coupling, which would split Ce 4f.", "The remaining notes are on the crystal's structure and ground state.", "In our tests on UO₂, CeO₂ and CeF₃, the gap in r²SCAN+U was about 1 to 3 eV too narrow (against the measured gaps in Chen and Kaltsoyannis, J. Phys. Chem. C 126, 11426, 2022; Lukens et al., Chemical Science, 2023; and Itoh et al., Journal of Luminescence, 2009).", "r²SCAN+U can choose the wrong magnetic order, or give one to a crystal that really has none."], "caution": "The crystal's structure or ground state is in some doubt; see the notes after the results.", "values": {"filled_shells": {"Ce 5d": {"electrons_per_atom": 1.1, "centre_eV": -5.52, "lower_mark_eV": -8.2, "upper_mark_eV": -3.0}, "Ce 4f": {"electrons_per_atom": 1.2, "centre_eV": -0.32, "lower_mark_eV": -3.7, "upper_mark_eV": 0.0}, "C 2p": {"electrons_per_atom": 1.4, "centre_eV": -7.43, "lower_mark_eV": -7.9, "upper_mark_eV": -7.1}, "P 3p": {"electrons_per_atom": 1.0, "centre_eV": -7.28, "lower_mark_eV": -7.7, "upper_mark_eV": -6.1}, "O 2p": {"electrons_per_atom": 4.9, "centre_eV": -4.82, "lower_mark_eV": -8.1, "upper_mark_eV": -2.8}}, "shares_within_0.3_eV_of_the_valence_band_top_percent": {"Ce 4f": 98, "O 2p": 1}, "shares_within_0.3_eV_of_the_conduction_band_bottom_percent": {"Ce 4f": 96, "O 2p": 2, "Ce 5d": 1, "the rest": 1}, "shares_of_the_highest_filled_state_percent": {"Ce 4f": 97, "O 2p": 2}, "shares_of_the_lowest_empty_state_percent": {"Ce 4f": 97, "Ce 5d": 1, "O 2p": 1, "the rest": 1}, "other_spins_edge_below_the_valence_band_top_eV": 1.91, "other_spins_edge_above_the_conduction_band_bottom_eV": 0.72, "top_and_bottom_have_opposite_spins": false}, "structure": {"cell": {"a": 5.188, "b": 7.07, "c": 9.396, "beta": 89.35}, "sites": [["Na", "4f", 0.257, 0.0079, 0.1974], ["Ce", "2e", 0.2103, 0.25, 0.5979], ["C", "2e", 0.2337, 0.25, 0.904], ["P", "2e", 0.7175, 0.25, 0.4031], ["O", "2e", 0.0139, 0.25, 0.839], ["O", "2e", 0.2522, 0.25, 0.0368], ["O", "2e", 0.4349, 0.25, 0.3564], ["O", "2e", 0.4372, 0.25, 0.82], ["O", "2e", 0.7113, 0.25, 0.5694], ["O", "4f", 0.1315, 0.5742, 0.6458]], "relaxed_in": "r²SCAN+U (U = 1 eV on Ce)", "starting_structure": "a calculated one from the Materials Project"}, "ground_state": {"method": "r²SCAN+U", "program": "dft", "energy_above_hull_meV_per_atom": 56, "magnetic_order": "ferromagnetic", "kind_of_order_is_decided_in_this_method": false}, "notes_on_the_results": {"notes": ["The remaining notes are on the crystal's structure and ground state.", "The magnetic order is undecided, since the lowest states are too close to rank with confidence.", "The electrons with a U may settle in several states, and this is the lowest that a search found in this cell."]}, "run_times": {"this_property": ["r²SCAN+U single point with density of states (24 atoms, 60 k-points, 528-point k-mesh for the density of states, spin-polarised): 3.0 min on 16 vCPUs (Intel Xeon)."]}}